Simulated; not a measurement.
{"formula": "GeTe", "space_group": "R3m", "property": "point defect", "of": {"defect": "Sb on Ge's site"}, "method": {"name": "r²SCAN+rVV10 supercell at one k-point, searched from several starting structures in PBEsol, corrected for its size, and set against HSE06's band edges, with the energies of the states that are stable or nearly so from a larger supercell of 100 atoms", "program": "VASP 6.6.1, with our DFT code for the band edges and the permittivity, and pydefect 0.10.1 for the correction", "known_error": "This sort of defect wasn't checked systematically, but donors' levels deeper than 0.1 eV were 0.4 eV from measured ones on average, and anion vacancies' 0.6 eV; formation energies were 0.5 eV off for Schottky and Frenkel pairs, nearly all in halides, and a like calculation of neutral oxygen vacancies was 0.8 eV off; those tests had no larger supercell. This method failed a later check on impurities in Ge, which was that check's only host with a gap under 1 eV. It missed 7 of 21 measured levels, and we allowed at most a fifth. With each missed one put at a band edge, it was off by 24% of the gap on average, and a guess of mid-gap by 23%. That leaves out 9 more, which it hadn't settled or hadn't been run for."}, "notes": ["Charges from +1 to −1 were calculated, in a supercell of 50 atoms whose images lie 10.8 Å apart. There, at one mean-value k-point, away from Γ, VASP relaxed 13 defect structures with PBEsol, and then, with r²SCAN+rVV10, the best at each charge that the defect held. A relaxation stops, often at its first step in the second functional, once it is predicted to gain under 4 meV more in the first or 8 meV in the second, and that gain is counted. One that runs out of steps may have up to 50 meV left. The size correction (after Kumagai and Oba) uses a static permittivity of 39 to 104 by axis.", "Only the nearest neighbours are listed, so longer bonds may be left out.", "The remaining notes are on the crystal's structure and ground state.", "A real form can lie above another if it is made at high pressure or temperature. DFT can also misrank two forms, as r²SCAN puts rutile above anatase, and hcp Co above bcc.", "Without spin–orbit coupling, a narrow gap in r²SCAN+rVV10 of a compound of Sb, Te, Hg or Tl can be too wide as well as too narrow."], "caution": "Some of these results are doubtful; see the notes after them.", "values": {"host_band_gap_eV": 0.73, "stable_charges": [1, 0], "further_charges_may_be_stable": true, "transition_levels": [{"charges": "+1/0", "above_valence_band_eV": 0.72, "below_conduction_band_eV": 0.0, "kind": "shallow donor"}], "formation_energy_with_fermi_level_at_valence_band_top_eV": {"+1": 0.32, "0": 1.05}, "formation_energy_with_fermi_level_in_mid_gap_eV": 0.69, "growth_for_these_energies": {"favours_the_defect": "most", "chemical_potentials_from_elements_at_0_K_eV": {"Sb": -0.27, "Ge": 0.0}, "in_equilibrium_with": ["elemental Ge", "solid GeSbTe₃ (structure by analogy)"]}}, "structure": {"cell": {"a": 4.172, "c": 10.81}, "sites": [["Ge", "3a", 0, 0, 0], ["Te", "3a", 0, 0, 0.4677]], "relaxed_in": "r²SCAN+rVV10", "starting_structure": "a calculated one from the Materials Project"}, "ground_state": {"method": "r²SCAN+rVV10", "program": "our DFT code", "energy_above_hull_meV_per_atom": 24, "magnetic_order": "none"}, "notes_on_the_results": {"notes": ["Aligned by the mean electrostatic potential, HSE06's valence-band top lies 0.09 eV below r²SCAN+rVV10's, and its conduction-band bottom 0.12 eV above r²SCAN+rVV10's, whose gap is 0.52 eV with the supercell's settings. These values leave out spin–orbit coupling, which narrows the ground state's gap by 0.08 eV. Unless it is said below, a deep level stays put while those edges move, so its depth changes by that edge's shift.", "With r²SCAN+rVV10, VASP also relaxed the states that are stable or nearly so in a larger supercell, of 100 atoms whose images lie 14.0 Å apart, and corrected them likewise. That changed their energies by +0.04 eV at +1, +0.12 eV at 0 and +0.19 eV at −1. The results include those changes, while the structures and any other state's energy are the first cell's. Counting from the valence-band top, the first cell alone gave (+1/0) at 0.72 eV.", "The level (+1/0) is shallow: no deeper state of its electron was found by a search that began in PBEsol, and a hydrogen-like model with a calculated band mass of 0.19 free-electron masses binds it by under 0.01 eV.", "At a charge of +1, it has 6 Te at 2.90 to 3.24 Å, where Ge had 6 Te at 2.81 to 3.23 Å.", "At a charge of −1 the extra electrons spread widely from each of the search's usual starting structures that settled in PBEsol, whose conduction band lies too low. So four distorted starting structures were relaxed again at a k-point where that band lies 0.08 eV higher. None gave a settled structure with those electrons localised in the gap. A DX centre isn't ruled out.", "With the Fermi level at the valence-band top, the formation energy is 1.94 eV at a charge of −1. By these runs that charge is never stable, and in a larger cell the defect may not keep it.", "The functionals r²SCAN+rVV10, HSE06 and DD-RSH-CAM agree that this defect can turn positive (a donor level), and that it is stable at a charge of +1 and 0. A level counts here however deep it is, and needn't dope the crystal. Further charges may be stable in each. The one level that can be compared is (+1/0): r²SCAN+rVV10, HSE06 and DD-RSH-CAM make it shallow by the same hydrogen-like model, and differ by 1% of the gap. These results aren't independent: each hybrid starts from r²SCAN+rVV10's structures and spins and tries no other charge, and r²SCAN+rVV10 takes HSE06's band edges.", "Across a series of dopants on Ge's site in this crystal, r²SCAN+rVV10 and HSE06 agree on the trend of the levels that both give as values. Among 13 dopants, 33 pairs of those levels have the same charges and lie at least 5% of the gap apart in some functional, and both put 33 of these pairs in the same order. That leaves out any level that one of them doesn't settle, on which they may agree less. On whether a dopant can turn positive, negative, both or neither anywhere in the gap, they agree for 17 of the 21 whose stable charges both give. DD-RSH-CAM has too few of those levels to be compared.", "The remaining notes are on the crystal's structure and ground state.", "The crystal lies 24 meV per atom above another structure of this formula, one from Alexandria in space group R-3m, whose strongest bonds, judged by their lengths, form layers."]}, "run_times": {"this_property": ["Our DFT code, r²SCAN single point, 2 runs (2 atoms): 4 s (9×9×9 k-mesh) and 7 s (196 k-points) on 4 vCPUs (Intel Xeon).", "Our DFT code, r²SCAN single point with band energies, 4 runs (2 atoms): from 4 s (432 k-points, bands at 45 k-points) to 12 s (432 k-points, bands at 249 k-points) on 4 vCPUs, summing to 24 s.", "Our DFT code, HSE06 single point with band energies (2 atoms, 7×7×7 k-mesh, bands at 8 k-points): 24 s on 16 vCPUs (AMD EPYC).", "Our DFT code, r²SCAN DFPT Γ-point phonons, permittivity and Born charges with their ground state (2 atoms, 9×9×9 k-mesh, 18×18×18 k-mesh for the density and further k-points of its own for the field's response): 2.0 min on 4 vCPUs (AMD EPYC).", "pydefect, finite-size charge corrections, 14 runs: 1 to 5 s each on 4 vCPUs (AMD EPYC), summing to 39 s.", "Its runs, timed or not, include those on the perfect crystal, and any on an element, but not those behind its hull of competing phases."]}}